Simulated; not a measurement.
{"formula": "Ga2GeSe", "space_group": "I-42d", "property": "Seebeck coefficient against doping and temperature", "of": {"carriers": "electrons"}, "method": {"name": "Boltzmann equation at a constant relaxation time, on r²SCAN's bands with spin–orbit coupling", "program": "Our DFT code and BoltzTraP2 26.3.1", "known_error": "In our tests on 18 doped crystals with gaps under 1 eV in r²SCAN, it missed 76 measured coefficients by 24 μV/K in the median, and nine in ten by under 100."}, "notes": ["BoltzTraP2 interpolated the bands from 221 k-points that symmetry leaves distinct, and misses further points near the edges by about 1 meV.", "Each mass is that of one parabolic band with as many electrons and the same conductivity or Seebeck coefficient. Those are of the electrons alone, and count the undoped crystal's own among them.", "The values without an axis are for grains of all orientations side by side.", "While one sign of carrier conducts, the coefficient depends on how the relaxation time changes with energy, and not on its length. The second set of values has scattering in proportion to the density of states, which in doped crystals missed measurements by more, nearly always falling short, and sometimes had the wrong sign.", "Doping only moves the Fermi level in the static crystal's bands, which is crude at 10²¹ per cm³. Phonon drag and polarons are left out, and whether the crystal can be so doped or so heated isn't calculated."], "caution": "Some of these results are doubtful; see the notes after them.", "values": {"net_doping_per_cm3": [1e+18, 1e+19, 1e+20, 1e+21], "seebeck_coefficient_microvolt_per_K": {"300 K": [-143, -44, -73, null], "600 K": [-233, -106, -124, null], "900 K": [-323, -195, -167, null]}, "seebeck_coefficient_with_scattering_by_density_of_states_microvolt_per_K": {"300 K": [-94, -12, 37, null], "600 K": [-165, -28, 61, null], "900 K": [-222, -63, 42, null]}, "seebeck_coefficient_by_axis_microvolt_per_K": {"a": {"300 K": [-143, -44, -72, null], "600 K": [-232, -105, -122, null], "900 K": [-322, -193, -166, null]}, "c": {"300 K": [-143, -44, -75, null], "600 K": [-233, -108, -128, null], "900 K": [-326, -199, -170, null]}}, "conductivity_over_relaxation_time_1e18_per_ohm_m_s": {"300 K": [0.43, 3.1, 16, null], "600 K": [0.38, 2.9, 16, null], "900 K": [0.32, 2.5, 15, null]}, "conductivity_over_relaxation_time_by_axis_1e18_per_ohm_m_s": {"a": {"300 K": [0.43, 3.1, 16, null], "600 K": [0.38, 2.9, 16, null], "900 K": [0.32, 2.5, 15, null]}, "c": {"300 K": [0.43, 3.1, 17, null], "600 K": [0.38, 2.9, 17, null], "900 K": [0.31, 2.5, 16, null]}}, "undoped_seebeck_coefficient_microvolt_per_K": {"600 K": -479, "900 K": -316}, "undoped_seebeck_coefficient_with_scattering_by_density_of_states_microvolt_per_K": {"600 K": -582, "900 K": -367}, "undoped_seebeck_coefficient_by_axis_microvolt_per_K": {"a": {"600 K": -477, "900 K": -313}, "c": {"600 K": -482, "900 K": -321}}, "undoped_conductivity_over_relaxation_time_1e18_per_ohm_m_s": {"600 K": 0.0029, "900 K": 0.063}, "undoped_conductivity_over_relaxation_time_by_axis_1e18_per_ohm_m_s": {"a": {"600 K": 0.003, "900 K": 0.063}, "c": {"600 K": 0.0029, "900 K": 0.063}}, "undoped_carriers_of_each_sign_per_cm3": {"600 K": 6700000000000000.0, "900 K": 1.8e+17}, "fermi_level_above_the_conduction_band_bottom_eV": {"300 K": [0.05, 0.24, 0.49, null], "600 K": [0.01, 0.21, 0.46, null], "900 K": [-0.06, 0.15, 0.42, null]}, "conductivity_mass_in_electron_masses": {"300 K": [0.065, 0.09, 0.17, null], "600 K": [0.074, 0.097, 0.18, null], "900 K": [0.092, 0.11, 0.18, null]}, "seebeck_mass_in_electron_masses": {"300 K": [0.057, 0.069, 0.54, null], "600 K": [0.063, 0.09, 0.51, null], "900 K": [0.093, 0.14, 0.51, null]}, "highest_power_factor_over_relaxation_time_1e10_W_per_m_K2_s": {"300 K": 9.0, "600 K": 29, "900 K": 57}, "doping_at_that_power_factor_per_cm3": {"300 K": 1e+20, "600 K": 1e+20, "900 K": 2e+20}, "seebeck_coefficient_at_that_power_factor_microvolt_per_K": {"300 K": -72, "600 K": -118, "900 K": -147}, "with_a_coefficient_of_at_least_100_microvolt_per_K": {"highest_power_factor_over_relaxation_time_1e10_W_per_m_K2_s": {"300 K": 0.89}, "doping_at_that_power_factor_per_cm3": {"300 K": 1e+18}, "seebeck_coefficient_at_that_power_factor_microvolt_per_K": {"300 K": -131}}, "gap_of_these_bands_eV": 0.75}, "structure": {"cell": {"a": 5.728, "c": 11.579}, "sites": [["Ga", "8d", 0.2283, 0.25, 0.125], ["Ge", "4a", 0, 0, 0], ["Se", "4b", 0, 0, 0.5]], "relaxed_in": "r²SCAN", "starting_structure": "a calculated one from the Alexandria database"}, "ground_state": {"method": "r²SCAN", "program": "our DFT code", "energy_above_hull_meV_per_atom": 0, "magnetic_order": "none"}, "repeats": [{"of": "Boltzmann transport at a constant relaxation time", "report": ["Where the record gives no value, any figure that this repeat has for it isn't a value either.", "It rests on VASP's bands in r²SCAN, with spin–orbit coupling. Only the bands were repeated. Any amount by which they were moved apart is set by the first code's gaps, and is unchecked. The interpolation, the sums and what is assumed of the scattering are the same for both codes.", "The bands then have a gap of 0.73 eV.", "At the same dopings, the Seebeck coefficients in μV/K are −140, −44, −70 and none at 300 K; −229, −103, −122 and none at 600 K; −314, −188, −165 and none at 900 K.", "Undoped, the coefficient is −462 at 600 K; −304 at 900 K.", "The doped conductivities over the relaxation time, in 10¹⁸/(Ω m s), are 0.44, 3.2, 16 and none at 300 K; 0.39, 2.9, 16 and none at 600 K; 0.33, 2.5, 15 and none at 900 K."], "run_times": {"this_calculation": ["BoltzTraP2, band interpolation and Boltzmann transport (8 atoms, 14 bands, 212 irreducible k-points): 11 s on 4 vCPUs (Intel Xeon).", "BoltzTraP2, band interpolation and search for valleys (8 atoms, 14 bands, 212 irreducible k-points): 10 s on 4 vCPUs (Intel Xeon)."]}}], "notes_on_the_results": {"notes": ["The bands have a gap of 0.75 eV, against a gap of 0.84 eV without spin–orbit coupling.", "Within 0.3 eV of their bottom, the conduction bands have minima at Γ (one valley).", "The undoped values hang on the gap, and the coefficient above all on the assumption that electrons and holes have the same relaxation time. At 600 K they hold only for a perfect crystal, since a real one's defects can outnumber so few carriers. At 300 K the gap is too wide for the sums to give them.", "A null Seebeck coefficient at one doping is where the Fermi level would lie over 0.5 eV beyond the gap, which wasn't calculated.", "The highest power factor is sought among the dopings of 10¹⁷ to 10²¹ per cm³ that give the coefficient the carriers' own sign, and leave the Fermi level within 0.5 eV of the gap. At 300, 600 and 900 K it is still rising at one of those limits. At 300 K its coefficient is under 100 μV/K in size, so the carriers' own conduction of heat would leave a poor thermoelectric.", "The remaining notes are on the crystal's structure and ground state.", "At its size, the gap in r²SCAN is typically 20 to 40% too narrow, by our tests, and can be under half the real one."]}, "run_times": {"this_property": ["Our DFT code, r²SCAN+SOC single point with band energies, 4 runs (8 atoms, 5×5×5 k-mesh): from 15 s (bands at 16 k-points) to 31 s (bands at 114 k-points) on 16 vCPUs (AMD EPYC), summing to 90 s.", "BoltzTraP2, band interpolation and Boltzmann transport (8 atoms, 14 bands, 221 irreducible k-points): 10 s on 4 vCPUs (AMD EPYC).", "BoltzTraP2, band interpolation and search for valleys (8 atoms, 14 bands, 221 irreducible k-points): 10 s on 4 vCPUs (AMD EPYC).", "Together these used 25 vCPU-minutes."]}}